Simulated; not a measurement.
{"formula": "NiV2Se5", "space_group": "Cmcm", "property": "relaxed structure and formation energy", "method": {"name": "r²SCAN+rVV10", "program": "dft", "known_error": "On layered crystals in our tests, it missed measured formation enthalpies by 0.08 eV per atom and volumes by 1.9% on average. Its competing phases and elements may have used any of our builds. Put on one zero, their energies agreed within 0.13 meV per atom in nine of ten, but about one magnetic run in fifty ended in another state."}, "notes": ["A learned potential took the relaxation's first steps, and DFT finished it. No distortion of lower symmetry was looked for, except any that an order of spins or orbitals brings, so the crystal may be unstable against one.", "The hull is built from a list of measured and predicted phases of these elements, in the same method. Most of those were relaxed by a learned potential and then loosely by DFT, which in a few left the potential's cell as it was.", "In our tests the cohesive energies of 22 transition metals missed by 0.4 eV per atom on average, and a compound carries its elements' errors in proportion.", "A label such as Se1 counts that element's sites, in the structure's order.", "The formation energy is relative to ferromagnetic fcc Ni, bcc V and trigonal Se.", "Our list of phases has no other structure of this formula, so none was compared.", "Without a U, r²SCAN+rVV10 can turn an insulating sulfide or selenide with moments into a metal, as r²SCAN did GaV₄S₈ in our tests, though most such metals had no gap in HSE06 either.", "r²SCAN+rVV10 can give a metal moments that are too large, or that the real one lacks, and can choose the wrong order."], "caution": "Some of these results are doubtful; see the notes after them.", "structure": {"cell": {"a": 3.337, "b": 12.691, "c": 15.289}, "sites": [["Ni", "4c", 0, 0.199, 0.25], ["V", "8f", 0, 0.2792, 0.6101], ["Se", "4c", 0, 0.8239, 0.25], ["Se", "8f", 0, 0.083, 0.1362], ["Se", "8f", 0, 0.349, 0.0468]], "relaxed_in": "r²SCAN+rVV10", "before_relaxation": {"source": "a guess, made by putting other elements into another crystal's structure, and relaxing or resizing it with learned potentials", "space_group": "Cmcm", "cell": {"a": 3.35, "b": 13.052, "c": 15.297}, "sites": [["Ni", "4c", 0, 0.2018, 0.25], ["V", "8f", 0, 0.2773, 0.609], ["Se", "4c", 0, 0.8236, 0.25], ["Se", "8f", 0, 0.0892, 0.1355], ["Se", "8f", 0, 0.3475, 0.0481]]}}, "values": {"formation_energy_eV_per_atom": -0.693, "energy_above_hull_meV_per_atom": 72, "cohesive_energy_eV_per_atom": 4.23, "band_gap_eV": 0.0, "states_at_fermi_level_per_eV_per_atom": 0.22, "unenhanced_sommerfeld_coefficient_mJ_per_K2_per_mol_of_atoms": 0.53, "density_g_per_cm3": 5.7, "volume_Å3_per_atom": 20.23, "magnetic_order": "antiferromagnetic", "kind_of_order_is_decided_in_this_method": true, "net_moment_μB_per_formula_unit": 0.0, "dimensions_of_bonding": 2, "is_polar": false, "nearest_neighbours_Å": {"Ni–Se": 2.28, "V–Se": 2.45}, "neighbours": {"Ni": "4 Se (2 at 2.28 and 2 at 2.30 Å) and 4 V at 2.73 Å [NiSe₄ tetrahedron, angles 93 to 116°]", "V": "6 Se at 2.45 to 2.56 Å and 2 Ni at 2.73 Å [VSe₆ octahedron, angles 82 to 104°]", "Se1": "2 Ni at 2.30 Å and 2 V at 2.51 Å", "Se2": "1 Ni at 2.28 Å and 2 V at 2.45 Å", "Se3": "3 V (2 at 2.52 and 1 at 2.56 Å)"}, "shortest_distances_of_other_pairs_Å": {"Ni–Ni": 3.34, "V–V": 3.34}, "lowest_mixture_of_other_formulas": [{"formula": "V5Se8", "space_group": "C2/m", "share_of_atoms": 0.65, "formation_energy_eV_per_atom": -0.987, "structure_is_from": "the Materials Project"}, {"formula": "NiSe2", "space_group": "Pa-3", "share_of_atoms": 0.263, "formation_energy_eV_per_atom": -0.346, "structure_is_from": "the Materials Project"}, {"formula": "Ni3Se4", "space_group": "Fd-3m", "share_of_atoms": 0.087, "formation_energy_eV_per_atom": -0.378, "structure_is_from": "the Materials Project"}], "energy_above_that_mixture_meV_per_atom": 72}, "notes_on_the_results": {"notes": ["The states at the Fermi level are averaged over about 0.1 eV. Its bands overlap so little that this average may be what gives it most of them, so they and the Sommerfeld coefficient are only rough.", "Through its 4 Se, Ni shares edges with 4 V, and corners with 2 Ni (Ni–Se–Ni 93°). Through its 6 Se, V shares edges with 2 Ni and 4 V, and a corner with 1 V (V–Se–V 117°).", "The strongest bonds, judged by their lengths, form layers, and the shortest contact between those is Se–Se at 3.67 Å.", "The relaxed crystal is itself among the listed phases, one built by analogy with a form of Ta₂NiSe₅.", "It has no gap, as the valence and conduction bands overlap, by at least 0.16 eV."]}, "run_times": {"relaxation_and_ground_state": ["The learned potential PET-OMat, first guess at the structure, which DFT may not use (16 atoms): 10 s on 4 vCPUs (Intel Xeon).", "r²SCAN+rVV10 single point (16 atoms, 40 k-points, spin-polarised): 2.9 min on 4 vCPUs (AMD EPYC).", "r²SCAN+rVV10 single point (16 atoms, 160 k-points, spin-polarised, light settings): 68 s on 16 vCPUs (AMD EPYC).", "r²SCAN+rVV10 relaxation, 4 runs (16 atoms, spin-polarised): from 48 s (324 k-points, 3 steps) to 78 s (160 k-points, 7 steps) on 16 vCPUs (AMD EPYC), summing to 4.2 min.", "r²SCAN+rVV10 single point, 21 runs (light settings): from 11 s (16 atoms, 160 k-points) to 53 s (16 atoms, 160 k-points, spin-polarised) on 16 vCPUs (AMD EPYC), summing to 11 min.", "r²SCAN+rVV10 single point with band energies, 3 runs (16 atoms, 324 k-points, spin-polarised): from 49 s (bands at 29 k-points) to 77 s (bands at 214 k-points) on 16 vCPUs (AMD EPYC), summing to 3.1 min.", "Together these used 5.5 vCPU-hours."]}}